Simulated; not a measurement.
{"formula": "ScTaCoRu", "space_group": "P4mm", "property": "magnetic moments under pressure", "method": {"name": "r²SCAN, from cells of slightly less and more volume with the shape and atoms relaxed, at 0 K", "program": "dft", "known_error": "In our tests of r²SCAN on three strongly magnetic metals, the net moment's fall with pressure was within 12% of the measured one in two of them, but three times too small in YFe₂, and in 29 crystals whose d ln m/d ln V was 1 or more, another meta-GGA found no magnetic order in half, and typically differed by a factor of two in the rest."}, "notes": ["The values leave out spin–orbit coupling.", "The remaining notes are on the crystal's structure and ground state.", "r²SCAN puts the magnetic metals Cr, Fe and Co too low in energy beside many of their compounds, so one that has been made can seem unstable, most of all where that element is among its competing phases.", "r²SCAN can give a metal moments that are too large, or that the real one lacks, and can choose the wrong order."], "structure": {"cell": {"a": 3.133, "c": 6.37}, "sites": [["Sc", "1a", 0, 0, 0], ["Ta", "1a", 0, 0, 0.4914], ["Co", "1b", 0.5, 0.5, 0.2635], ["Ru", "1b", 0.5, 0.5, 0.7279]], "relaxed_in": "r²SCAN", "starting_structure": "a calculated one from the Alexandria database"}, "values": {"log_moment_slope_with_log_volume": 1.77, "hydrostatic_bulk_modulus_GPa": 164}, "ground_state": {"method": "r²SCAN", "program": "dft", "energy_above_hull_meV_per_atom": 21, "magnetic_order": "ferromagnetic"}, "notes_on_the_results": {"notes": ["With 2% less and more volume (steps of 0.02 in ln V), and the shape and atoms relaxed, in the same magnetic order, the pressure changes by +3.42 and −3.15 GPa, which is a bulk modulus of 164 GPa. Each 1% of volume changes a by 0.28% and c by 0.43%.", "The integral of the spin density's size, which is 0.49 μB per atom, changes by −3.56% when squeezed and by +3.50% when stretched, so d ln m/d ln V is 1.77. The net moment doesn't change."]}, "run_times": {"this_property": ["r²SCAN relaxation in a fixed cell, 5 runs (4 atoms, 3,388 k-points, spin-polarised): from 18 s (2 steps) to 54 s (4 steps) on 16 vCPUs, summing to 2.5 min."]}}